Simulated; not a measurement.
{"material": "Hf2CuSb3", "space_group": "P-4m2 (115)", "method": "Plane-wave PAW DFT in our DFT code, on a perfect, fully ordered crystal, which may really be disordered, or stable only at another pressure or temperature. The main method, r²SCAN, relaxed it at 0 K within its space group, and searched its primitive cell for a lower electronic or magnetic state. Its Fermi surface is in r²SCAN, PBEsol, LAK (the meta-GGA of Lebeda, Aschebrock and Kümmel), HSE06 and r²SCAN with spin–orbit coupling, all from that structure and any moments, with no further search. Spin–orbit coupling is left out unless it's named. The interpolated bands were cut into sheets at a row of energies, for a thermal mean at 295 K, and Chambers's formula was summed over the electrons' semiclassical orbits on them, without magnetic breakdown. Except in any section on phonons, the scattering isn't calculated. Every state is assumed to have either the same mean free path λ or the same relaxation time, whose size then cancels from the weak-field Hall coefficient. In r²SCAN with spin–orbit coupling the sheets are the program's coarser ones, since the run with the usual ones failed. The Hall tensors for assumed scattering in r²SCAN with spin–orbit coupling, at 295 K, and any bands' parts of them, come instead from further runs, in which our own code summed the weak-field limit of Chambers's formula over the sheets' triangles, with no orbits. Those sheets were cut at the usual accuracy, though in r²SCAN with spin–orbit coupling without the program's optional refinement.", "definitions": "The Hall tensor R is that of E = (R B) × J, and is negative for electrons. Its mean is a third of its trace. The Hall density is 1/|eR|, from that mean, and counts the carriers only for a single round pocket. ρλ is the resistivity times an equal path, and its mean is that of the mean conductivity. The Hall mobility is the size of the mean R over the mean resistivity, so in an anisotropic metal it mixes directions. It's left out where the anisotropy is extreme, or puts it above the mobility for every choice of axes. The ballistic conductance is per area of the named plane. x lies along a, y in the plane of a and b, and z at right angles to both.", "tests": "Our tests, as shares of a Hall tensor's largest component (or of 0.5e-10 m³/C, if that is more), for assumed scattering: in the main method, finer meshes and sheets moved about 4,000 metals' tensors at 0 K by a median 0.3%, about one in 100 by over 10%, and the worst by 56%. Our own sum over the triangles stands in for the orbits where the usual sheets failed, where ρλ differs over tenfold between directions, or where the tensors at 0 and 295 K lie very far apart. In PBEsol, VASP with BoltzTraP2 repeated 131 cells of up to 8 atoms within a median 2.5% for equal paths and 5% for equal times, though a tenth were over about 20% off, and the worst 73%. The finer settings moved the mean transverse magnetoresistance at 100 T nm by a median 0.3% of itself and up to 20%, where it's over 0.001%. HSE06's k-mesh is twice as coarse as the others', and neither it nor the phonons' meshes were tested.", "lab_check": "Our Hall coefficients missed their lab check, which was fixed beforehand for equal paths. In 15 nonmagnetic compounds at room temperature, two of them silicides and none an aluminide, the main method's differed from the measured ones by a median 59%, with one sign wrong, and 5 of 14 elements' signs were wrong too. For equal times the compounds' differed by 57%, with no sign wrong. With the phonons' own scattering they differed by 39%, with no sign wrong, in the 14 that gave a value. Most of the measurements are of films or were read off figures, and three doubtful ones were left out. Other studies of three of our worst misses, which we looked for only afterwards, differ from those used by up to tenfold and lie nearer to ours, so these figures may overstate our errors up to twofold.", "series": ["Crystals in P-4m2 with 2 Hf, 1+2 Sb and 1 X in the primitive cell: Hall coefficients"], "doubts": ["Some of these results are doubtful; see the notes after them."], "with_the_phonons'_scattering": "Its phonons weren't calculated, so its stability is unchecked too.", "Hall_coefficient_at_295_K_for_assumed_scattering_1e-10_m3_C": {"r²SCAN": {"equal_mean_free_paths": {"field along a": -1.29, "field along c": 2.95, "mean": 0.126}, "equal_relaxation_times": {"field along a": 2.08, "field along c": 1.78, "mean": 1.98}}, "PBEsol": {"equal_mean_free_paths": {"field along a": -1.19, "field along c": 2.07, "mean": -0.104}, "equal_relaxation_times": {"field along a": 0.928, "field along c": 1.14, "mean": 0.998}}, "LAK": {"equal_mean_free_paths": {"field along a": -0.78, "field along c": 2.97, "mean": 0.47}, "equal_relaxation_times": {"field along a": 2.26, "field along c": 1.75, "mean": 2.09}}, "HSE06": {"equal_mean_free_paths": {"field along a": 2.23, "field along c": 4.83, "mean": 3.1}, "equal_relaxation_times": {"field along a": 4.13, "field along c": 2.44, "mean": 3.56}}, "r²SCAN with spin–orbit coupling": {"equal_mean_free_paths": {"field along a": -1.14, "field along c": 2.48, "mean": 0.063}, "equal_relaxation_times": {"field along a": 2.25, "field along c": 1.45, "mean": 1.98}}}, "its_mean_for_equal_paths": {"sign": "The methods disagree on its sign.", "range_across_methods_1e-10_m3_C": 3.2, "as_percent_of_their_mean_size": 410.0, "equal_times_give_the_opposite_sign_in": ["PBEsol"]}, "from_that_mean": {"LAK": {"sign": "as of holes", "Hall_density_1e22_per_cm3": 13.3, "Hall_density_per_atom": 2.88, "Hall_mobility_for_each_nm_of_path_cm2_V_s": 0.263}, "HSE06": {"sign": "as of holes", "Hall_density_1e22_per_cm3": 2.02, "Hall_density_per_atom": 0.437, "Hall_mobility_for_each_nm_of_path_cm2_V_s": 1.46}}, "by_band_in_r²SCAN_for_equal_paths": {"about": "The bands near the Fermi level, upwards in energy, but for those with next to no part. Two that a screw axis sticks together on a face of the zone count as one.", "bands": [{"percent_of_the_conductivity": 0.1, "part_of_the_mean_Hall_coefficient_1e-10_m3_C": 0.059}, {"percent_of_the_conductivity": 61.2, "part_of_the_mean_Hall_coefficient_1e-10_m3_C": 3.24}, {"percent_of_the_conductivity": 25.5, "part_of_the_mean_Hall_coefficient_1e-10_m3_C": -0.688}, {"percent_of_the_conductivity": 13.2, "part_of_the_mean_Hall_coefficient_1e-10_m3_C": -2.48}]}, "magnetoresistance": {"about": "The rise of the resistivity in a field, in % and to no finer than 0.001, for equal paths. It depends only on the field times the path. A mean is over fields and currents along x, y and z. These values have no lab check.", "transverse_mean": {"r²SCAN": {"100 T nm": 1.3, "1000 T nm": 49.0}, "PBEsol": {"100 T nm": 1.4, "1000 T nm": 47.0}, "LAK": {"100 T nm": 1.3, "1000 T nm": 47.0}, "HSE06": {"100 T nm": 1.5, "1000 T nm": 58.0}, "r²SCAN with spin–orbit coupling": {"100 T nm": 1.3, "1000 T nm": 48.0}}, "longitudinal_mean": {"r²SCAN": {"100 T nm": 0.46, "1000 T nm": 6.9}, "PBEsol": {"100 T nm": 0.53, "1000 T nm": 7.6}, "LAK": {"100 T nm": 0.4, "1000 T nm": 6.0}, "HSE06": {"100 T nm": 0.4, "1000 T nm": 5.7}, "r²SCAN with spin–orbit coupling": {"100 T nm": 0.32, "1000 T nm": 5.0}}, "in_r²SCAN_at_100_T_nm": {"field along x": {"current along x": 0.47, "current along y": 0.78, "current along z": 1.9}, "field along y": {"current along x": 0.78, "current along y": 0.47, "current along z": 1.9}, "field along z": {"current along x": 1.4, "current along y": 1.4, "current along z": 0.46}}}, "Fermi_surface": {"r²SCAN": {"rho_lambda_1e-16_ohm_m2": {"along a": 14.4, "along c": 37.7, "mean": 18.1}, "mean_speed_1e5_m_s": 5.7, "ballistic_conductance_1e15_S_m2": {"(001)": 0.251, "(100)": 0.489, "(110)": 0.454, "(101)": 0.461, "(111)": 0.444}}, "PBEsol": {"rho_lambda_1e-16_ohm_m2": {"along a": 14.2, "along c": 32.1, "mean": 17.5}, "mean_speed_1e5_m_s": 5.25, "ballistic_conductance_1e15_S_m2": {"(001)": 0.28, "(100)": 0.5, "(110)": 0.467, "(101)": 0.473, "(111)": 0.458}}, "LAK": {"rho_lambda_1e-16_ohm_m2": {"along a": 14.2, "along c": 36.7, "mean": 17.9}, "mean_speed_1e5_m_s": 5.87, "ballistic_conductance_1e15_S_m2": {"(001)": 0.257, "(100)": 0.496, "(110)": 0.461, "(101)": 0.468, "(111)": 0.451}}, "HSE06": {"rho_lambda_1e-16_ohm_m2": {"along a": 16.1, "along c": 60.8, "mean": 21.3}, "mean_speed_1e5_m_s": 6.99, "ballistic_conductance_1e15_S_m2": {"(001)": 0.182, "(100)": 0.434, "(110)": 0.4, "(101)": 0.402, "(111)": 0.386}}, "r²SCAN with spin–orbit coupling": {"rho_lambda_1e-16_ohm_m2": {"along a": 14.3, "along c": 37.4, "mean": 18.0}, "mean_speed_1e5_m_s": 5.5, "ballistic_conductance_1e15_S_m2": {"(001)": 0.25, "(100)": 0.493, "(110)": 0.459, "(101)": 0.465, "(111)": 0.448}}}, "at_0_K": {"Hall_coefficient_1e-10_m3_C": {"r²SCAN": {"equal_mean_free_paths": {"field along a": -0.431, "field along c": 2.52, "mean": 0.554}, "equal_relaxation_times": {"field along a": 1.95, "field along c": 1.7, "mean": 1.87}}}, "largest_change_of_a_component_with_finer_meshes_and_sheets_in_r²SCAN": {"equal_mean_free_paths": {"1e-10_m3_C": 0.022, "percent_of_the_largest_component": 0.9}, "equal_relaxation_times": {"1e-10_m3_C": 0.004, "percent_of_the_largest_component": 0.2}}}, "copper_calculated_likewise": {"Hall_coefficient_at_295_K_1e-10_m3_C": {"with_the_phonons'_scattering": {"r²SCAN": -0.399, "PBEsol": -0.389, "RPBE": -0.477}, "equal_mean_free_paths": {"r²SCAN": -0.357, "PBEsol": -0.358, "LAK": -0.35, "HSE06": -0.375}, "equal_relaxation_times": {"r²SCAN": -0.452, "PBEsol": -0.453, "LAK": -0.444, "HSE06": -0.472}}, "transverse_magnetoresistance_at_100_T_nm_percent": {"r²SCAN": 0.027, "PBEsol": 0.027, "LAK": 0.027, "HSE06": 0.028}}, "structure_in_r²SCAN": {"conventional_cell": {"lengths_A": [3.9014, 3.9014, 8.5512], "angles_deg": [90.0, 90.0, 90.0]}, "primitive_vectors_A": [[3.9014, 0.0, 0.0], [0.0, 3.9014, 0.0], [0.0, 0.0, 8.5512]], "fractional_sites": [["Hf", 0.0, 0.5, 0.2628], ["Hf", 0.5, 0.0, 0.7372], ["Cu", 0.0, 0.0, 0.0], ["Sb", 0.5, 0.5, 0.0], ["Sb", 0.0, 0.5, 0.6234], ["Sb", 0.5, 0.0, 0.3766]]}, "notes_on_the_results": {"doubts": ["In HSE06 the program warned of a possible lower state, with a gap or unpaired spins, though true metals can get that warning too. None was searched for.", "For a field along at least one axis, the Hall coefficient's sign depends on the scattering.", "In r²SCAN its bands' parts of the mean Hall coefficient for equal paths nearly cancel, so unequal scattering could change even its sign.", "In r²SCAN its ρλ differs 2.6-fold between directions, so a polycrystal's Hall coefficient can lie far from this mean."]}, "run_times": ["r²SCAN relaxation of the crystal, with a search for lower electronic states, in our DFT code (6 atoms): 289 s on 32 vCPUs (Intel Xeon).", "r²SCAN Fermi sheets at 295 K, with their orbits in a magnetic field, in our DFT code (6 atoms): 99 s on 16 vCPUs (AMD EPYC).", "r²SCAN Fermi sheets at 0 K, with their orbits in a magnetic field, in our DFT code, 2 runs (6 atoms): 43 to 57 s each on 16 vCPUs (Intel Xeon).", "PBEsol Fermi sheets at 295 K, with their orbits in a magnetic field, in our DFT code (6 atoms): 94 s on 16 vCPUs (Intel Xeon).", "LAK Fermi sheets at 295 K, with their orbits in a magnetic field, in our DFT code (6 atoms): 158 s on 16 vCPUs (AMD EPYC 9755).", "HSE06 Fermi sheets at 295 K, with their orbits in a magnetic field, in our DFT code (6 atoms): 98 s on 16 vCPUs (Intel Xeon).", "r²SCAN with spin–orbit coupling Fermi sheets at 295 K, with their orbits in a magnetic field, in our DFT code, in which at least one calculation stopped for want of memory: 172 s on 16 vCPUs (AMD EPYC).", "r²SCAN with spin–orbit coupling Fermi sheets at 295 K, with their orbits in a magnetic field, in our DFT code (6 atoms): 175 s on 16 vCPUs (Intel Xeon).", "r²SCAN with spin–orbit coupling Fermi sheets at 295 K, for the sum over their triangles, in our DFT code (6 atoms): 198 s on 16 vCPUs (Intel Xeon)."]}